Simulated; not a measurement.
{"formula": "Ti6Co2Ir", "space_group": "Immm", "property": "Bader charges", "method": {"name": "r²SCAN, with Bader's analysis of the density", "program": "our DFT code", "known_error": "In our tests on over 100 crystals, our DFT code's and VASP's mean charges of an element differed by 0.01 e in the median, and by about 0.3 e at most, in perchlorates, where our DFT code's match a calculation with all the electrons."}, "notes": ["Sites are numbered by element in the order of the structure's list, and are given only where an element's atoms differ by 0.05 e or more.", "A Bader charge is not an oxidation state: in a salt it's usually smaller, and in an alloy it also counts how the atoms share the space.", "Our own script averages the atoms' charges, and gives any maximum of the density on a bond between two like atoms of a non-metal or metalloid to those atoms.", "Electrons between the atoms, as in an electride, count as an atom's unless the density has a maximum there.", "The values leave out spin–orbit coupling.", "The remaining notes are on the crystal's structure and ground state.", "r²SCAN puts the magnetic metals Cr, Fe and Co too low in energy beside many of their compounds, so one that has been made can seem unstable, most of all where that element is among its competing phases."], "structure": {"cell": {"a": 8.045, "b": 8.218, "c": 8.217}, "sites": [["Ti", "8l", 0, 0.2158, 0.1745], ["Ti", "8m", 0.2996, 0, 0.2412], ["Ti", "8n", 0.3174, 0.2872, 0], ["Co", "4e", 0.1478, 0, 0], ["Co", "4i", 0, 0, 0.3543], ["Ir", "2b", 0, 0.5, 0.5], ["Ir", "2d", 0.5, 0, 0.5]], "relaxed_in": "r²SCAN", "starting_structure": "a calculated one from the Alexandria database"}, "values": {"mean_charges_e": {"Ti": 1.08, "Co": -1.79, "Ir": -2.92}, "charges_of_unlike_sites_e": {"Ti1": 1.08, "Ti2": 1.01, "Ti3": 1.16, "Co1": -1.57, "Co2": -2.01, "Ir1": -2.6, "Ir2": -3.24}, "mean_basin_volumes_Å3": {"Ti": 11.9, "Co": 18.0, "Ir": 28.6}}, "ground_state": {"method": "r²SCAN", "program": "our DFT code", "energy_above_hull_meV_per_atom": 76, "magnetic_order": "none"}, "run_times": {"this_property": ["Our DFT code, r²SCAN single point with Bader charges (18 atoms, 7×7×7 k-mesh): 34 s on 16 vCPUs (Intel Xeon)."]}}